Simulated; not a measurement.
{"formula": "Mg2Co6C", "space_group": "Fm-3m", "property": "band gap", "method": {"name": "HSE06, without phonons or spin–orbit coupling", "program": "dft", "known_error": "In our tests HSE06 closed several narrow gaps, of up to 0.3 eV, and an optical one of 0.75 eV. A zero can also be false where the real crystal has a lower symmetry."}, "notes": ["The remaining notes are on the crystal's structure and ground state.", "r²SCAN puts the magnetic metals Cr, Fe and Co too low in energy beside many of their compounds, so one that has been made can seem unstable, most of all where that element is among its competing phases.", "r²SCAN can give a metal moments that are too large, or that the real one lacks, and can choose the wrong order."], "structure": {"cell": {"a": 7.4}, "sites": [["Mg", "8c", 0.25, 0.25, 0.25], ["Co", "24e", 0.2577, 0, 0], ["C", "4a", 0, 0, 0]], "relaxed_in": "r²SCAN", "starting_structure": "a calculated one from the Alexandria database"}, "values": {"band_gap_eV": 0.0}, "ground_state": {"method": "r²SCAN", "program": "dft", "energy_above_hull_meV_per_atom": 160, "band_gap_eV": 0.0, "magnetic_order": "ferromagnetic"}, "notes_on_the_results": {"notes": ["Neither spin has a gap at the Fermi level in HSE06."]}, "run_times": {"this_property": ["HSE06 single point with band energies (9 atoms, 5×5×5 k-mesh, bands at 9 k-points, spin-polarised): 25 s on 16 vCPUs (AMD EPYC).", "HSE06 single point (9 atoms, 5×5×5 k-mesh, spin-polarised): 15 s on 16 vCPUs (AMD EPYC).", "Together these used 11 vCPU-minutes."]}}